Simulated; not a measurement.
{"series": "Core levels of the products of the adsorption of SiH(NMe2)3 on Ru(0001)", "what_changes": "how the surface is ended", "about": "These values are gathered from the members' own records, and the series may have further members that aren't given here. A pair of members is compared in the methods that have both. The methods disagree on it if two put it in opposite orders, each by more than any stated margin, and it's otherwise too close to tell if one is within that margin. Signs are counted likewise. A percentage is null where the mean size is within the margin. Agreement between methods doesn't show that they're right.", "quantities": [{"quantity": "Si 2p3/2 binding energy from the Fermi level, in eV", "methods_and_checks": ["Plane-wave PAW DFT in VASP 6.6.1, as the difference of total energies with and without a core hole, corrected on a surface for the hole's periodic images. Each functional takes the same structure, which r²SCAN+rVV10 in our DFT code relaxed, mostly from a learned potential's proposal. Each element's binding energies are tied to one measured line, so the functionals' agreement on their size shows little, and it's their changes between members that test them. The runs have a frozen core, and on our test molecules r²SCAN's 2p shifts of Al, Si, P and S were on average 6 to 7% larger than all-electron PySCF's, by up to 0.6 eV, and some metals' were off by as large a share or more. A small shift whose initial- and final-state parts nearly cancel can be off by a larger one. A member with unlike atoms of an element gives the sort that its note names. Unless the quantity names an element, that atom can be of another element from one member to the next, as the one that binds comes first. Outside metals each face has its own zero, its vacuum level, so a change of binding energy between faces includes that of their potentials, and spectra wouldn't show it as it stands. Members can differ in their site and coverage, and their own records have the known errors."], "members": [{"member": "bare Ru(0001)", "note": "2p3/2 of Si in C6H18N3Si, bonded to 3 N, and to Ru of the surface; its sort is unchecked against measurements", "r²SCAN": 100.7, "RPBE": 100.69, "PBEsol": 100.67}, {"member": "Ru(0001), with a quarter layer of O in hcp hollows (2×2)", "note": "2p3/2 of Si in C6H18N3Si, bonded to 3 N, and to O of the surface; its sort is unchecked against measurements", "r²SCAN": 101.72, "RPBE": 101.68, "PBEsol": 101.59}], "agreement": {"margin": 0.1, "all methods": {"on_each_member's_sign": {"agree": 2, "disagree": 0}, "on_each_pair's_order": {"agree": 1, "disagree": 0}}, "RPBE against r²SCAN": {"on_each_member's_sign": {"agree": 2, "disagree": 0}, "on_each_pair's_order": {"agree": 1, "disagree": 0}, "mean_difference": -0.025, "mean_absolute_difference_as_percent_of_the_mean_size": 0.0, "mean_absolute_difference_in_changes_between_members_as_percent_of_their_mean_size": 2.9}, "PBEsol against r²SCAN": {"on_each_member's_sign": {"agree": 2, "disagree": 0}, "on_each_pair's_order": {"agree": 1, "disagree": 0}, "mean_difference": -0.08, "mean_absolute_difference_as_percent_of_the_mean_size": 0.1, "mean_absolute_difference_in_changes_between_members_as_percent_of_their_mean_size": 9.8}}}, {"quantity": "shift from free SiH(NMe2)3's Si bonded to H and 3 N, in eV", "methods_and_checks": ["Plane-wave PAW DFT in VASP 6.6.1, as the difference of total energies with and without a core hole, corrected on a surface for the hole's periodic images. Each functional takes the same structure, which r²SCAN+rVV10 in our DFT code relaxed, mostly from a learned potential's proposal. Each element's binding energies are tied to one measured line, so the functionals' agreement on their size shows little, and it's their changes between members that test them. The runs have a frozen core, and on our test molecules r²SCAN's 2p shifts of Al, Si, P and S were on average 6 to 7% larger than all-electron PySCF's, by up to 0.6 eV, and some metals' were off by as large a share or more. A small shift whose initial- and final-state parts nearly cancel can be off by a larger one. A member with unlike atoms of an element gives the sort that its note names. Unless the quantity names an element, that atom can be of another element from one member to the next, as the one that binds comes first. Outside metals each face has its own zero, its vacuum level, so a change of binding energy between faces includes that of their potentials, and spectra wouldn't show it as it stands. Members can differ in their site and coverage, and their own records have the known errors."], "members": [{"member": "bare Ru(0001)", "note": "2p3/2 of Si in C6H18N3Si, bonded to 3 N, and to Ru of the surface; counted from free SiH(NMe2)3's Si bonded to H and 3 N; its sort is unchecked against measurements", "r²SCAN": -0.42, "RPBE": -0.51, "PBEsol": -0.24}, {"member": "Ru(0001), with a quarter layer of O in hcp hollows (2×2)", "note": "2p3/2 of Si in C6H18N3Si, bonded to 3 N, and to O of the surface; counted from free SiH(NMe2)3's Si bonded to H and 3 N; its sort is unchecked against measurements", "r²SCAN": 0.77, "RPBE": 0.63, "PBEsol": 0.8}], "agreement": {"margin": 0.1, "all methods": {"on_each_member's_sign": {"agree": 2, "disagree": 0}, "on_each_pair's_order": {"agree": 1, "disagree": 0}}, "RPBE against r²SCAN": {"on_each_member's_sign": {"agree": 2, "disagree": 0}, "on_each_pair's_order": {"agree": 1, "disagree": 0}, "mean_difference": -0.115, "mean_absolute_difference_as_percent_of_the_mean_size": 19.3, "mean_absolute_difference_in_changes_between_members_as_percent_of_their_mean_size": 4.2}, "PBEsol against r²SCAN": {"on_each_member's_sign": {"agree": 2, "disagree": 0}, "on_each_pair's_order": {"agree": 1, "disagree": 0}, "mean_difference": 0.105, "mean_absolute_difference_as_percent_of_the_mean_size": 17.6, "mean_absolute_difference_in_changes_between_members_as_percent_of_their_mean_size": 12.6}}}, {"quantity": "N 1s binding energy from the Fermi level, in eV", "methods_and_checks": ["Plane-wave PAW DFT in VASP 6.6.1, as the difference of total energies with and without a core hole, corrected on a surface for the hole's periodic images. Each functional takes the same structure, which r²SCAN+rVV10 in our DFT code relaxed, mostly from a learned potential's proposal. Each element's binding energies are tied to one measured line, so the functionals' agreement on their size shows little, and it's their changes between members that test them. The runs have a frozen core, and on our test molecules r²SCAN's 2p shifts of Al, Si, P and S were on average 6 to 7% larger than all-electron PySCF's, by up to 0.6 eV, and some metals' were off by as large a share or more. A small shift whose initial- and final-state parts nearly cancel can be off by a larger one. A member with unlike atoms of an element gives the sort that its note names. Unless the quantity names an element, that atom can be of another element from one member to the next, as the one that binds comes first. Outside metals each face has its own zero, its vacuum level, so a change of binding energy between faces includes that of their potentials, and spectra wouldn't show it as it stands. Members can differ in their site and coverage, and their own records have the known errors."], "members": [{"member": "bare Ru(0001)", "note": "1s of N in C6H18N3Si, bonded to 2 C and Si, and to Ru of the surface; its sort is unchecked against measurements", "r²SCAN": 399.05, "RPBE": 399.07, "PBEsol": 399.18}, {"member": "Ru(0001), with a quarter layer of O in hcp hollows (2×2)", "note": "1s of N in C6H18N3Si, bonded to 2 C and Si; its own record has a doubt; its sort is unchecked against measurements. With a hole in every cell the work function is under 2 eV, so the species probably draws too many electrons.", "r²SCAN": 398.9, "RPBE": 398.93, "PBEsol": 399.01}], "agreement": {"margin": 0.1, "all methods": {"on_each_member's_sign": {"agree": 2, "disagree": 0}, "on_each_pair's_order": {"agree": 1, "disagree": 0}}, "RPBE against r²SCAN": {"on_each_member's_sign": {"agree": 2, "disagree": 0}, "on_each_pair's_order": {"agree": 1, "disagree": 0}, "mean_difference": 0.025, "mean_absolute_difference_as_percent_of_the_mean_size": 0.0, "mean_absolute_difference_in_changes_between_members_as_percent_of_their_mean_size": 6.7}, "PBEsol against r²SCAN": {"on_each_member's_sign": {"agree": 2, "disagree": 0}, "on_each_pair's_order": {"agree": 1, "disagree": 0}, "mean_difference": 0.12, "mean_absolute_difference_as_percent_of_the_mean_size": 0.0, "mean_absolute_difference_in_changes_between_members_as_percent_of_their_mean_size": 13.3}}}, {"quantity": "shift from free SiH(NMe2)3's N bonded to 2 C and Si, in eV", "methods_and_checks": ["Plane-wave PAW DFT in VASP 6.6.1, as the difference of total energies with and without a core hole, corrected on a surface for the hole's periodic images. Each functional takes the same structure, which r²SCAN+rVV10 in our DFT code relaxed, mostly from a learned potential's proposal. Each element's binding energies are tied to one measured line, so the functionals' agreement on their size shows little, and it's their changes between members that test them. The runs have a frozen core, and on our test molecules r²SCAN's 2p shifts of Al, Si, P and S were on average 6 to 7% larger than all-electron PySCF's, by up to 0.6 eV, and some metals' were off by as large a share or more. A small shift whose initial- and final-state parts nearly cancel can be off by a larger one. A member with unlike atoms of an element gives the sort that its note names. Unless the quantity names an element, that atom can be of another element from one member to the next, as the one that binds comes first. Outside metals each face has its own zero, its vacuum level, so a change of binding energy between faces includes that of their potentials, and spectra wouldn't show it as it stands. Members can differ in their site and coverage, and their own records have the known errors."], "members": [{"member": "bare Ru(0001)", "note": "1s of N in C6H18N3Si, bonded to 2 C and Si, and to Ru of the surface; counted from free SiH(NMe2)3's N bonded to 2 C and Si; its sort is unchecked against measurements", "r²SCAN": 0.36, "RPBE": 0.23, "PBEsol": 0.44}, {"member": "Ru(0001), with a quarter layer of O in hcp hollows (2×2)", "note": "1s of N in C6H18N3Si, bonded to 2 C and Si; counted from free SiH(NMe2)3's N bonded to 2 C and Si; its own record has a doubt; its sort is unchecked against measurements. With a hole in every cell the work function is under 2 eV, so the species probably draws too many electrons.", "r²SCAN": 0.37, "RPBE": 0.25, "PBEsol": 0.4}], "agreement": {"margin": 0.1, "all methods": {"on_each_member's_sign": {"agree": 2, "disagree": 0}, "on_each_pair's_order": {"agree": 0, "disagree": 0, "too_close_to_tell": 1}}, "RPBE against r²SCAN": {"on_each_member's_sign": {"agree": 2, "disagree": 0}, "on_each_pair's_order": {"agree": 0, "disagree": 0, "too_close_to_tell": 1}, "mean_difference": -0.125, "mean_absolute_difference_as_percent_of_the_mean_size": 34.2, "mean_absolute_difference_in_changes_between_members_as_percent_of_their_mean_size": null}, "PBEsol against r²SCAN": {"on_each_member's_sign": {"agree": 2, "disagree": 0}, "on_each_pair's_order": {"agree": 0, "disagree": 0, "too_close_to_tell": 1}, "mean_difference": 0.055, "mean_absolute_difference_as_percent_of_the_mean_size": 15.1, "mean_absolute_difference_in_changes_between_members_as_percent_of_their_mean_size": null}}}, {"quantity": "C 1s binding energy from the Fermi level, in eV", "methods_and_checks": ["Plane-wave PAW DFT in VASP 6.6.1, as the difference of total energies with and without a core hole, corrected on a surface for the hole's periodic images. Each functional takes the same structure, which r²SCAN+rVV10 in our DFT code relaxed, mostly from a learned potential's proposal. Each element's binding energies are tied to one measured line, so the functionals' agreement on their size shows little, and it's their changes between members that test them. The runs have a frozen core, and on our test molecules r²SCAN's 2p shifts of Al, Si, P and S were on average 6 to 7% larger than all-electron PySCF's, by up to 0.6 eV, and some metals' were off by as large a share or more. A small shift whose initial- and final-state parts nearly cancel can be off by a larger one. A member with unlike atoms of an element gives the sort that its note names. Unless the quantity names an element, that atom can be of another element from one member to the next, as the one that binds comes first. Outside metals each face has its own zero, its vacuum level, so a change of binding energy between faces includes that of their potentials, and spectra wouldn't show it as it stands. Members can differ in their site and coverage, and their own records have the known errors."], "members": [{"member": "bare Ru(0001)", "note": "1s of C in C6H18N3Si, bonded to 3 H and N; the mean of 1 at 285.53 and 5 at 285.42 in r²SCAN; its own record has a doubt; its sort is unchecked against measurements. With a hole in every cell the work function is under 2 eV, so the species probably draws too many electrons.", "r²SCAN": 285.44, "RPBE": 285.4, "PBEsol": 285.33}, {"member": "Ru(0001), with a quarter layer of O in hcp hollows (2×2)", "note": "1s of C in C6H18N3Si, bonded to 3 H and N; its own record has a doubt; its sort is unchecked against measurements. With a hole in every cell the work function is under 2 eV, so the species probably draws too many electrons.", "r²SCAN": 286.17, "RPBE": 286.22, "PBEsol": 286.09}], "agreement": {"margin": 0.1, "all methods": {"on_each_member's_sign": {"agree": 2, "disagree": 0}, "on_each_pair's_order": {"agree": 1, "disagree": 0}}, "RPBE against r²SCAN": {"on_each_member's_sign": {"agree": 2, "disagree": 0}, "on_each_pair's_order": {"agree": 1, "disagree": 0}, "mean_difference": 0.005, "mean_absolute_difference_as_percent_of_the_mean_size": 0.0, "mean_absolute_difference_in_changes_between_members_as_percent_of_their_mean_size": 12.3}, "PBEsol against r²SCAN": {"on_each_member's_sign": {"agree": 2, "disagree": 0}, "on_each_pair's_order": {"agree": 1, "disagree": 0}, "mean_difference": -0.095, "mean_absolute_difference_as_percent_of_the_mean_size": 0.0, "mean_absolute_difference_in_changes_between_members_as_percent_of_their_mean_size": 4.1}}}, {"quantity": "shift from free SiH(NMe2)3's C bonded to 3 H and N, in eV", "methods_and_checks": ["Plane-wave PAW DFT in VASP 6.6.1, as the difference of total energies with and without a core hole, corrected on a surface for the hole's periodic images. Each functional takes the same structure, which r²SCAN+rVV10 in our DFT code relaxed, mostly from a learned potential's proposal. Each element's binding energies are tied to one measured line, so the functionals' agreement on their size shows little, and it's their changes between members that test them. The runs have a frozen core, and on our test molecules r²SCAN's 2p shifts of Al, Si, P and S were on average 6 to 7% larger than all-electron PySCF's, by up to 0.6 eV, and some metals' were off by as large a share or more. A small shift whose initial- and final-state parts nearly cancel can be off by a larger one. A member with unlike atoms of an element gives the sort that its note names. Unless the quantity names an element, that atom can be of another element from one member to the next, as the one that binds comes first. Outside metals each face has its own zero, its vacuum level, so a change of binding energy between faces includes that of their potentials, and spectra wouldn't show it as it stands. Members can differ in their site and coverage, and their own records have the known errors."], "members": [{"member": "bare Ru(0001)", "note": "1s of C in C6H18N3Si, bonded to 3 H and N; the mean of 1 at -0.55 and 5 at -0.66 in r²SCAN; counted from free SiH(NMe2)3's C bonded to 3 H and N; its own record has a doubt; its sort is unchecked against measurements. With a hole in every cell the work function is under 2 eV, so the species probably draws too many electrons.", "r²SCAN": -0.64, "RPBE": -0.79, "PBEsol": -0.61}, {"member": "Ru(0001), with a quarter layer of O in hcp hollows (2×2)", "note": "1s of C in C6H18N3Si, bonded to 3 H and N; counted from free SiH(NMe2)3's C bonded to 3 H and N; its own record has a doubt; its sort is unchecked against measurements. With a hole in every cell the work function is under 2 eV, so the species probably draws too many electrons.", "r²SCAN": 0.25, "RPBE": 0.19, "PBEsol": 0.28}], "agreement": {"margin": 0.1, "all methods": {"on_each_member's_sign": {"agree": 2, "disagree": 0}, "on_each_pair's_order": {"agree": 1, "disagree": 0}}, "RPBE against r²SCAN": {"on_each_member's_sign": {"agree": 2, "disagree": 0}, "on_each_pair's_order": {"agree": 1, "disagree": 0}, "mean_difference": -0.105, "mean_absolute_difference_as_percent_of_the_mean_size": 23.6, "mean_absolute_difference_in_changes_between_members_as_percent_of_their_mean_size": 10.1}, "PBEsol against r²SCAN": {"on_each_member's_sign": {"agree": 2, "disagree": 0}, "on_each_pair's_order": {"agree": 1, "disagree": 0}, "mean_difference": 0.03, "mean_absolute_difference_as_percent_of_the_mean_size": 6.7, "mean_absolute_difference_in_changes_between_members_as_percent_of_their_mean_size": 0.0}}}, {"quantity": "shift from the substrate's own line, of a surface atom that the species has changed, in eV", "methods_and_checks": ["Plane-wave PAW DFT in VASP 6.6.1, as the difference of total energies with and without a core hole, corrected on a surface for the hole's periodic images. Each functional takes the same structure, which r²SCAN+rVV10 in our DFT code relaxed, mostly from a learned potential's proposal. Each element's binding energies are tied to one measured line, so the functionals' agreement on their size shows little, and it's their changes between members that test them. The runs have a frozen core, and on our test molecules r²SCAN's 2p shifts of Al, Si, P and S were on average 6 to 7% larger than all-electron PySCF's, by up to 0.6 eV, and some metals' were off by as large a share or more. A small shift whose initial- and final-state parts nearly cancel can be off by a larger one. A member with unlike atoms of an element gives the sort that its note names. Unless the quantity names an element, that atom can be of another element from one member to the next, as the one that binds comes first. Outside metals each face has its own zero, its vacuum level, so a change of binding energy between faces includes that of their potentials, and spectra wouldn't show it as it stands. Members can differ in their site and coverage, and their own records have the known errors."], "members": [{"member": "bare Ru(0001)", "note": "3d5/2 of surface Ru bonded to 9 Ru, and to N of the species; its sort is unchecked against measurements", "r²SCAN": -0.15, "RPBE": -0.15, "PBEsol": -0.12}, {"member": "Ru(0001), with a quarter layer of O in hcp hollows (2×2)", "note": "3d5/2 of surface Ru bonded to H, O and 9 Ru; its sort is unchecked against measurements", "r²SCAN": 0.05, "RPBE": 0.04, "PBEsol": 0.04}], "agreement": {"margin": 0.1, "all methods": {"on_each_member's_sign": {"agree": 1, "disagree": 0, "too_close_to_tell": 1}, "on_each_pair's_order": {"agree": 1, "disagree": 0}}, "RPBE against r²SCAN": {"on_each_member's_sign": {"agree": 1, "disagree": 0, "too_close_to_tell": 1}, "on_each_pair's_order": {"agree": 1, "disagree": 0}, "mean_difference": -0.005, "mean_absolute_difference_as_percent_of_the_mean_size": null, "mean_absolute_difference_in_changes_between_members_as_percent_of_their_mean_size": 5.0}, "PBEsol against r²SCAN": {"on_each_member's_sign": {"agree": 1, "disagree": 0, "too_close_to_tell": 1}, "on_each_pair's_order": {"agree": 1, "disagree": 0}, "mean_difference": 0.01, "mean_absolute_difference_as_percent_of_the_mean_size": null, "mean_absolute_difference_in_changes_between_members_as_percent_of_their_mean_size": 20.0}}}]}